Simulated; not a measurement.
{"formula": "Ti3Zn2Ga2", "space_group": "Cmmm", "property": "relaxed structure and formation energy", "method": {"name": "r²SCAN", "program": "dft", "known_error": "On alloys and other crystals with few anions or none in our tests, it missed measured formation enthalpies by 0.05 eV per atom and volumes by 1.5% on average. Its competing phases and elements may have used any of our builds. Put on one zero, their energies agreed within 0.13 meV per atom in nine of ten, but about one magnetic run in fifty ended in another state."}, "notes": ["A learned potential took the relaxation's first steps, and DFT finished it. No distortion of lower symmetry was looked for, except any that an order of spins or orbitals brings, so the crystal may be unstable against one.", "The hull is built from a list of measured and predicted phases of these elements, in the same method. Most of those were relaxed by a learned potential and then loosely by DFT, which in a few left the potential's cell as it was.", "In our tests the cohesive energies of 22 transition metals missed by 0.4 eV per atom on average, and a compound carries its elements' errors in proportion.", "The states at the Fermi level are averaged over about 0.1 eV.", "A label such as Ti1 counts that element's sites, in the structure's order.", "The formation energy is relative to ω-Ti (lower in r²SCAN than its usual form), hcp Zn and α-Ga.", "Our list of phases has no other structure of this formula, so none was compared.", "r²SCAN can give a metal moments that are too large, or that the real one lacks, and can choose the wrong order."], "structure": {"cell": {"a": 4.093, "b": 18.339, "c": 2.839}, "sites": [["Ti", "2a", 0, 0, 0], ["Ti", "4i", 0, 0.1505, 0], ["Zn", "4j", 0, 0.2844, 0.5], ["Ga", "4j", 0, 0.4241, 0.5]], "relaxed_in": "r²SCAN", "before_relaxation": {"source": "a calculated one from the Alexandria database", "space_group": "Cmmm", "cell": {"a": 4.128, "b": 18.489, "c": 2.847}, "sites": [["Ti", "2a", 0, 0, 0], ["Ti", "4i", 0, 0.1497, 0], ["Zn", "4j", 0, 0.2847, 0.5], ["Ga", "4j", 0, 0.4248, 0.5]]}}, "values": {"formation_energy_eV_per_atom": -0.393, "energy_above_hull_meV_per_atom": 35, "cohesive_energy_eV_per_atom": 3.63, "band_gap_eV": 0.0, "states_at_fermi_level_per_eV_per_atom": 0.51, "unenhanced_sommerfeld_coefficient_mJ_per_K2_per_mol_of_atoms": 1.2, "density_g_per_cm3": 6.45, "volume_Å3_per_atom": 15.22, "magnetic_order": "antiferromagnetic", "kind_of_order_is_decided_in_this_method": true, "net_moment_μB_per_formula_unit": 0.0, "dimensions_of_bonding": 3, "is_polar": false, "nearest_neighbours_Å": {"Zn–Zn": 2.4, "Zn–Ga": 2.56, "Ti–Ti": 2.76}, "neighbours": {"Ti1": "4 Ti (2 at 2.76 and 2 at 2.84 Å) and 8 Ga at 2.85 Å [cuboctahedron]", "Ti2": "3 Ti (1 at 2.76 and 2 at 2.84 Å), 6 Zn (4 at 2.76 and 2 at 2.84 Å) and 4 Ga at 2.84 Å", "Zn": "4 Zn (2 at 2.40 and 2 at 2.84 Å), 1 Ga at 2.56 Å and 6 Ti (4 at 2.76 and 2 at 2.84 Å)", "Ga": "1 Zn at 2.56 Å, 3 Ga (1 at 2.78 and 2 at 2.84 Å) and 8 Ti (4 at 2.84 and 4 at 2.85 Å) [cuboctahedron]"}, "lowest_mixture_of_other_formulas": [{"formula": "Ti5Ga3", "space_group": "I4/mcm", "share_of_atoms": 0.457, "formation_energy_eV_per_atom": -0.507, "structure_is_from": "the Materials Project"}, {"formula": "TiZn2Ga", "space_group": "P4/mmm", "share_of_atoms": 0.457, "formation_energy_eV_per_atom": -0.374, "structure_is_by_analogy": true}, {"formula": "TiZn2", "space_group": "P6_3/mmc", "share_of_atoms": 0.086, "formation_energy_eV_per_atom": -0.29, "structure_is_from": "the Materials Project"}], "energy_above_that_mixture_meV_per_atom": 35}, "run_times": {"relaxation_and_ground_state": ["The learned potential PET-MAD, first guess at the structure, which DFT may not use (7 atoms): 13 s on 4 vCPUs (AMD EPYC).", "r²SCAN single point, 6 runs (7 atoms): from 9 s (448 k-points, light settings) to 29 s (576 k-points, spin-polarised, light settings) on 4 vCPUs (AMD EPYC), summing to 1.9 min.", "r²SCAN single point, 10 runs (spin-polarised): from 13 s (14 atoms, 264 k-points, light settings) to 43 s (28 atoms, 144 k-points, light settings) on 16 vCPUs (AMD EPYC), summing to 3.9 min.", "r²SCAN relaxation (7 atoms, 378 k-points, spin-polarised, 5 steps): 21 s on 16 vCPUs (AMD EPYC).", "r²SCAN single point (14 atoms, 240 k-points, spin-polarised, light settings): 26 s on 16 vCPUs (AMD EPYC).", "r²SCAN single point with band energies (14 atoms, 440 k-points, bands at 297 k-points, spin-polarised): 65 s on 16 vCPUs (AMD EPYC).", "Together these used 1.7 vCPU-hours."]}}